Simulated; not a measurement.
{"material": "amorphous Si₀.₉Al₀.₁O₀.₇₈N₀.₇₈ on 4H-SiC", "family": "amorphous insulators on GaN and silicon carbide", "design": {"channel": "4H-SiC", "host": "Si", "guest": "Al", "share": 0.1, "nitrogen": 0.5}, "what": "one periodic stack of amorphous Si₀.₉Al₀.₁O₀.₇₈N₀.₇₈ and 4H-SiC(0001), with two interfaces", "formula": "Al5C120H24N43O43Si164", "method": "Quenched from the melt with the learned potential PET-MAD, and partly relaxed in r²SCAN with the channel's inner planes held. The barriers use this stack's line-up, HSE06 edges for the channel, and dielectric-dependent PBE0 edges for the vibrating glass. The channel is two mirrored halves, whose backs are capped with hydrogen and face each other across a gap.", "check_against_measurements": {"summary": "Barriers for holes were compared with 18 photoemission values from three groups, mostly of simple oxides on GaN. A change of insulator within one group's values was 0.63 eV off, against 1.03 eV for predicting no change, but among the metal oxides alone it was hardly better than predicting no change. Barriers for electrons failed the same check (1.6 eV off, no better than no change), and oxynitrides, the interface's own dipole and the other properties are unchecked.", "properties": {"barrier for holes": {"bar": "missed, with an error in a change of 0.63 eV, where 0.5 was allowed and predicting no change gives 1.03", "least_change_taken_as_resolved": "0.65 eV"}}, "failed": {"barrier for electrons": "an error in a change of 1.63 eV, against a bar of 0.50 and 1.60 for predicting no change"}}, "known_limit": "Against 12 measured cases on GaN and SiC, ten of this method's conduction edges were within about 0.8 eV, as often high as low. MgO's was about 3 eV too low, and that of an oxide of Al and Ti 1.5 eV too high. So a change in the barrier for electrons between insulators was no better than predicting none.", "caveats": ["By our own rule, a cell is partly crystallised if its cations' strongest Bragg peak is over half a perfect crystal's. Glassy ones have 0.15 to 0.4 of it, and some lie between.", "The hybrid's gaps of these glasses can miss those of real films by about 2 eV either way. Silica's is 9.9 eV against a measured 8.9 (Afanas'ev and Stesmans, 2000), and MgO's barriers on GaN are 2.3 eV for holes and 0.1 for electrons, against a measured 1.2 and 2.8 (Supardan and colleagues, 2019)."], "against_photoemission": "This very pair wasn't compared. In the check's SiO₂ on 4H-SiC, the insulator's conduction edge over the channel's valence edge is 0.13 eV above one group's measured value, and the barrier for holes is 0.88 eV above one group's measured value. Nitrogen moves the valence edge, and this design may miss by another amount.", "quench_ps": 13.8, "partly_crystallised": false, "strongest_bragg_peak_of_the_cations": 0.25, "barriers_ev": {"electrons": 3.223, "holes": -0.088}, "r2scan_gap_at_one_k_point_ev": 0.656, "largest_force_left_ev_angstrom": 0.123, "structure_from_learned_potential": {"lattice_angstrom": [[9.228, 5.328, 0.0], [-9.228, 5.328, 0.0], [0.0, 0.0, 46.643]], "sites_fractional": [["Si", 0.0011, 0.5037, 0.5871], ["Si", 0.1619, 0.8336, 0.5877], ["Si", 0.9958, 0.9972, 0.586], ["Si", 0.1713, 0.3404, 0.589], ["Si", 0.3271, 0.6702, 0.5858], ["Si", 0.3316, 0.1654, 0.5867], ["Si", 0.496, 0.5087, 0.5897], ["Si", 0.664, 0.8356, 0.5846], ["Si", 0.4954, 0.9996, 0.5873], ["Si", 0.6696, 0.3394, 0.5877], ["Si", 0.833, 0.6671, 0.5856], ["Si", 0.8347, 0.1659, 0.587], ["C", 0.1624, 0.6693, 0.5728], ["C", 0.33, 0.9987, 0.5738], ["C", 0.1646, 0.1682, 0.5752], ["C", 0.3316, 0.5036, 0.5734], ["C", 0.4984, 0.8355, 0.5732], ["C", 0.4994, 0.3379, 0.5761], ["C", 0.666, 0.6682, 0.5745], ["C", 0.8318, 0.0005, 0.5725], ["C", 0.6659, 0.1684, 0.5756], ["C", 0.8335, 0.5017, 0.5732], ["C", 0.9986, 0.8339, 0.5731], ["C", 0.0009, 0.3349, 0.5754], ["Si", 0.1656, 0.667, 0.533], ["Si", 0.3325, 0.9991, 0.5333], ["Si", 0.1664, 0.1674, 0.5338], ["Si", 0.3328, 0.5001, 0.5335], ["Si", 0.4995, 0.8337, 0.5329], ["Si", 0.4999, 0.3346, 0.5342], ["Si", 0.6661, 0.6663, 0.5334], ["Si", 0.8332, 0.0001, 0.5326], ["Si", 0.6665, 0.1671, 0.5339], ["Si", 0.8336, 0.5003, 0.533], ["Si", 0.0001, 0.8332, 0.5329], ["Si", 0.0007, 0.3339, 0.5339], ["C", 0.1667, 0.5, 0.5202], ["C", 0.3333, 0.8333, 0.5202], ["C", 0.1667, 1.0, 0.5202], ["C", 0.3333, 0.3333, 0.5202], ["C", 0.5, 0.6667, 0.5202], ["C", 0.5, 0.1667, 0.5202], ["C", 0.6667, 0.5, 0.5202], ["C", 0.8333, 0.8333, 0.5202], ["C", 0.6667, 1.0, 0.5202], ["C", 0.8333, 0.3333, 0.5202], ["C", 0.0, 0.6667, 0.5202], ["C", 0.0, 0.1667, 0.5202], ["Si", 0.1667, 0.5, 0.4796], ["Si", 0.3333, 0.8333, 0.4796], ["Si", 0.1667, 1.0, 0.4796], ["Si", 0.3333, 0.3333, 0.4796], ["Si", 0.5, 0.6667, 0.4796], ["Si", 0.5, 0.1667, 0.4796], ["Si", 0.6667, 0.5, 0.4796], ["Si", 0.8333, 0.8333, 0.4796], ["Si", 0.6667, 1.0, 0.4796], ["Si", 0.8333, 0.3333, 0.4796], ["Si", 0.0, 0.6667, 0.4796], ["Si", 0.0, 0.1667, 0.4796], ["C", 0.1667, 0.6667, 0.466], ["C", 0.3333, 0.0, 0.466], ["C", 0.1667, 0.1667, 0.466], ["C", 0.3333, 0.5, 0.466], ["C", 0.5, 0.8333, 0.466], ["C", 0.5, 0.3333, 0.466], ["C", 0.6667, 0.6667, 0.466], ["C", 0.8333, 0.0, 0.466], ["C", 0.6667, 0.1667, 0.466], ["C", 0.8333, 0.5, 0.466], ["C", 0.0, 0.8333, 0.466], ["C", 0.0, 0.3333, 0.466], ["Si", 0.1667, 0.6667, 0.4256], ["Si", 0.3333, 0.0, 0.4256], ["Si", 0.1667, 0.1667, 0.4256], ["Si", 0.3333, 0.5, 0.4256], ["Si", 0.5, 0.8333, 0.4256], ["Si", 0.5, 0.3333, 0.4256], ["Si", 0.6667, 0.6667, 0.4256], ["Si", 0.8333, 0.0, 0.4256], ["Si", 0.6667, 0.1667, 0.4256], ["Si", 0.8333, 0.5, 0.4256], ["Si", 0.0, 0.8333, 0.4256], ["Si", 0.0, 0.3333, 0.4256], ["C", 1.0, 0.5, 0.4122], ["C", 0.1667, 0.8333, 0.4122], ["C", 0.0, 0.0, 0.4122], ["C", 0.1667, 0.3333, 0.4122], ["C", 0.3333, 0.6667, 0.4122], ["C", 0.3333, 0.1667, 0.4122], ["C", 0.5, 0.5, 0.4122], ["C", 0.6667, 0.8333, 0.4122], ["C", 0.5, 1.0, 0.4122], ["C", 0.6667, 0.3333, 0.4122], ["C", 0.8333, 0.6667, 0.4122], ["C", 0.8333, 0.1667, 0.4122], ["Si", 1.0, 0.5, 0.3716], ["Si", 0.1667, 0.8333, 0.3716], ["Si", 0.0, 0.0, 0.3716], ["Si", 0.1667, 0.3333, 0.3716], ["Si", 0.3333, 0.6667, 0.3716], ["Si", 0.3333, 0.1667, 0.3716], ["Si", 0.5, 0.5, 0.3716], ["Si", 0.6667, 0.8333, 0.3716], ["Si", 0.5, 1.0, 0.3716], ["Si", 0.6667, 0.3333, 0.3716], ["Si", 0.8333, 0.6667, 0.3716], ["Si", 0.8333, 0.1667, 0.3716], ["C", 0.1667, 0.6667, 0.3581], ["C", 0.3333, 0.0, 0.3581], ["C", 0.1667, 0.1667, 0.3581], ["C", 0.3333, 0.5, 0.3581], ["C", 0.5, 0.8333, 0.3581], ["C", 0.5, 0.3333, 0.3581], ["C", 0.6667, 0.6667, 0.3581], ["C", 0.8333, 0.0, 0.3581], ["C", 0.6667, 0.1667, 0.3581], ["C", 0.8333, 0.5, 0.3581], ["C", 0.0, 0.8333, 0.3581], ["C", 0.0, 0.3333, 0.3581], ["H", 0.1667, 0.6667, 0.3351], ["H", 0.3333, 0.0, 0.3351], ["H", 0.1667, 0.1667, 0.3351], ["H", 0.3333, 0.5, 0.3351], ["H", 0.5, 0.8333, 0.3351], ["H", 0.5, 0.3333, 0.3351], ["H", 0.6667, 0.6667, 0.3351], ["H", 0.8333, 0.0, 0.3351], ["H", 0.6667, 0.1667, 0.3351], ["H", 0.8333, 0.5, 0.3351], ["H", 0.0, 0.8333, 0.3351], ["H", 0.0, 0.3333, 0.3351], ["Si", 0.004, 0.4994, 0.9998], ["Si", 0.1645, 0.8328, 0.9972], ["Si", 0.0076, 0.009, 0.0011], ["Si", 0.1729, 0.3404, 0.0015], ["Si", 0.3368, 0.6774, 0.0015], ["Si", 0.3383, 0.1737, 0.0011], ["Si", 0.5012, 0.5089, 0.0002], ["Si", 0.6728, 0.8415, 0.0007], ["Si", 0.5011, 0.0041, 0.0017], ["Si", 0.6715, 0.3402, 0.9964], ["Si", 0.8294, 0.6696, 0.9997], ["Si", 0.8377, 0.1694, 0.9988], ["C", 0.166, 0.6698, 0.0133], ["C", 0.3305, 0.0013, 0.013], ["C", 0.1724, 0.174, 0.0147], ["C", 0.3349, 0.5071, 0.0139], ["C", 0.5052, 0.8393, 0.0145], ["C", 0.5054, 0.3408, 0.0124], ["C", 0.6674, 0.6715, 0.0144], ["C", 0.838, 0.0059, 0.0139], ["C", 0.671, 0.1725, 0.0118], ["C", 0.8379, 0.505, 0.0118], ["C", 0.0008, 0.8358, 0.0117], ["C", 0.0024, 0.3344, 0.0137], ["Si", 0.166, 0.6674, 0.0539], ["Si", 0.332, 0.9996, 0.0538], ["Si", 0.1675, 0.168, 0.0547], ["Si", 0.3336, 0.501, 0.0544], ["Si", 0.5011, 0.8342, 0.0545], ["Si", 0.5016, 0.3349, 0.0535], ["Si", 0.6667, 0.6673, 0.0544], ["Si", 0.8338, 0.0011, 0.0542], ["Si", 0.6679, 0.1682, 0.0533], ["Si", 0.834, 0.5008, 0.0532], ["Si", 0.0004, 0.8333, 0.0534], ["Si", 0.0001, 0.333, 0.0543], ["C", 0.1667, 0.5, 0.0674], ["C", 0.3333, 0.8333, 0.0674], ["C", 0.1667, 1.0, 0.0674], ["C", 0.3333, 0.3333, 0.0674], ["C", 0.5, 0.6667, 0.0674], ["C", 0.5, 0.1667, 0.0674], ["C", 0.6667, 0.5, 0.0674], ["C", 0.8333, 0.8333, 0.0674], ["C", 0.6667, 1.0, 0.0674], ["C", 0.8333, 0.3333, 0.0674], ["C", 0.0, 0.6667, 0.0674], ["C", 0.0, 0.1667, 0.0674], ["Si", 0.1667, 0.5, 0.108], ["Si", 0.3333, 0.8333, 0.108], ["Si", 0.1667, 1.0, 0.108], ["Si", 0.3333, 0.3333, 0.108], ["Si", 0.5, 0.6667, 0.108], ["Si", 0.5, 0.1667, 0.108], ["Si", 0.6667, 0.5, 0.108], ["Si", 0.8333, 0.8333, 0.108], ["Si", 0.6667, 1.0, 0.108], ["Si", 0.8333, 0.3333, 0.108], ["Si", 0.0, 0.6667, 0.108], ["Si", 0.0, 0.1667, 0.108], ["C", 0.1667, 0.6667, 0.1215], ["C", 0.3333, 0.0, 0.1215], ["C", 0.1667, 0.1667, 0.1215], ["C", 0.3333, 0.5, 0.1215], ["C", 0.5, 0.8333, 0.1215], ["C", 0.5, 0.3333, 0.1215], ["C", 0.6667, 0.6667, 0.1215], ["C", 0.8333, 0.0, 0.1215], ["C", 0.6667, 0.1667, 0.1215], ["C", 0.8333, 0.5, 0.1215], ["C", 0.0, 0.8333, 0.1215], ["C", 0.0, 0.3333, 0.1215], ["Si", 0.1667, 0.6667, 0.162], ["Si", 0.3333, 0.0, 0.162], ["Si", 0.1667, 0.1667, 0.162], ["Si", 0.3333, 0.5, 0.162], ["Si", 0.5, 0.8333, 0.162], ["Si", 0.5, 0.3333, 0.162], ["Si", 0.6667, 0.6667, 0.162], ["Si", 0.8333, 0.0, 0.162], ["Si", 0.6667, 0.1667, 0.162], ["Si", 0.8333, 0.5, 0.162], ["Si", 0.0, 0.8333, 0.162], ["Si", 0.0, 0.3333, 0.162], ["C", 1.0, 0.5, 0.1753], ["C", 0.1667, 0.8333, 0.1753], ["C", 0.0, 0.0, 0.1753], ["C", 0.1667, 0.3333, 0.1753], ["C", 0.3333, 0.6667, 0.1753], ["C", 0.3333, 0.1667, 0.1753], ["C", 0.5, 0.5, 0.1753], ["C", 0.6667, 0.8333, 0.1753], ["C", 0.5, 1.0, 0.1753], ["C", 0.6667, 0.3333, 0.1753], ["C", 0.8333, 0.6667, 0.1753], ["C", 0.8333, 0.1667, 0.1753], ["Si", 1.0, 0.5, 0.2159], ["Si", 0.1667, 0.8333, 0.2159], ["Si", 0.0, 0.0, 0.2159], ["Si", 0.1667, 0.3333, 0.2159], ["Si", 0.3333, 0.6667, 0.2159], ["Si", 0.3333, 0.1667, 0.2159], ["Si", 0.5, 0.5, 0.2159], ["Si", 0.6667, 0.8333, 0.2159], ["Si", 0.5, 1.0, 0.2159], ["Si", 0.6667, 0.3333, 0.2159], ["Si", 0.8333, 0.6667, 0.2159], ["Si", 0.8333, 0.1667, 0.2159], ["C", 0.1667, 0.6667, 0.2294], ["C", 0.3333, 0.0, 0.2294], ["C", 0.1667, 0.1667, 0.2294], ["C", 0.3333, 0.5, 0.2294], ["C", 0.5, 0.8333, 0.2294], ["C", 0.5, 0.3333, 0.2294], ["C", 0.6667, 0.6667, 0.2294], ["C", 0.8333, 0.0, 0.2294], ["C", 0.6667, 0.1667, 0.2294], ["C", 0.8333, 0.5, 0.2294], ["C", 0.0, 0.8333, 0.2294], ["C", 0.0, 0.3333, 0.2294], ["H", 0.1667, 0.6667, 0.2524], ["H", 0.3333, 0.0, 0.2524], ["H", 0.1667, 0.1667, 0.2524], ["H", 0.3333, 0.5, 0.2524], ["H", 0.5, 0.8333, 0.2524], ["H", 0.5, 0.3333, 0.2524], ["H", 0.6667, 0.6667, 0.2524], ["H", 0.8333, 0.0, 0.2524], ["H", 0.6667, 0.1667, 0.2524], ["H", 0.8333, 0.5, 0.2524], ["H", 0.0, 0.8333, 0.2524], ["H", 0.0, 0.3333, 0.2524], ["Si", 0.2985, 0.2491, 0.889], ["Si", 0.127, 0.5247, 0.7395], ["N", 0.0934, 0.6325, 0.7639], ["Si", 0.9846, 0.8248, 0.6384], ["N", 0.3141, 0.6378, 0.7233], ["O", 0.6639, 0.8487, 0.6214], ["Al", 0.1192, 0.9321, 0.8008], ["Si", 0.486, 0.9973, 0.6567], ["N", 0.1557, 0.5421, 0.818], ["N", 0.4985, 0.5459, 0.9635], ["O", 0.0831, 0.8859, 0.7633], ["N", 0.0507, 0.2764, 0.8094], ["N", 0.136, 0.8186, 0.6259], ["O", 0.6532, 0.1017, 0.666], ["Si", 0.7133, 0.4443, 0.818], ["O", 0.0127, 0.4685, 0.9646], ["Si", 0.8254, 0.9875, 0.6349], ["Si", 0.0551, 0.7165, 0.9301], ["N", 0.6757, 0.3456, 0.961], ["O", 0.4137, 0.9194, 0.9182], ["O", 0.0378, 0.8341, 0.912], ["Si", 0.6631, 0.6815, 0.9504], ["Si", 0.6883, 0.6799, 0.7507], ["O", 0.5899, 0.2391, 0.7116], ["N", 0.1728, 0.8153, 0.9593], ["O", 0.9837, 0.9874, 0.7219], ["N", 0.9728, 0.9588, 0.8151], ["O", 0.4134, 0.3898, 0.9084], ["O", 0.663, 0.3458, 0.9022], ["O", 0.1892, 0.5287, 0.8715], ["O", 0.2874, 0.125, 0.7219], ["N", 0.8736, 0.9598, 0.9149], ["O", 0.4824, 0.9962, 0.6223], ["N", 0.3323, 0.303, 0.6684], ["Si", 0.8579, 0.003, 0.9497], ["O", 0.0438, 0.9962, 0.8696], ["Si", 0.3435, 0.1722, 0.6551], ["O", 0.1955, 0.6835, 0.6722], ["N", 0.7422, 0.7698, 0.7189], ["N", 0.7712, 0.7881, 0.8628], ["Si", 0.7293, 0.8272, 0.896], ["N", 0.7846, 0.2228, 0.8163], ["Si", 0.8437, 0.4986, 0.639], ["O", 0.36, 0.5672, 0.6676], ["Si", 0.9928, 0.7104, 0.7539], ["N", 0.9811, 0.7155, 0.7173], ["N", 0.7119, 0.0388, 0.7182], ["Si", 0.0124, 0.3305, 0.9491], ["Si", 0.3729, 0.5868, 0.7548], ["O", 0.1603, 0.6748, 0.9126], ["O", 0.8428, 0.1361, 0.6216], ["N", 0.648, 0.664, 0.9139], ["N", 0.9617, 0.9599, 0.6227], ["N", 0.703, 0.8534, 0.9633], ["Si", 0.7759, 0.1662, 0.8508], ["O", 0.3736, 0.8015, 0.8717], ["O", 0.5892, 0.7826, 0.8216], ["Si", 0.1989, 0.3352, 0.7873], ["Si", 0.3507, 0.8496, 0.9498], ["Si", 0.2784, 0.6652, 0.893], ["O", 0.5834, 0.9842, 0.79], ["N", 0.5154, 0.544, 0.7593], ["Si", 0.4796, 0.5545, 0.8971], ["N", 0.1871, 0.3519, 0.9605], ["N", 0.3619, 0.597, 0.9144], ["Si", 0.9098, 0.8215, 0.7057], ["Si", 0.5659, 0.2484, 0.8734], ["N", 0.611, 0.1076, 0.8707], ["Si", 0.3364, 0.4264, 0.6464], ["Si", 0.9473, 0.5592, 0.6999], ["Si", 0.6261, 0.6763, 0.8412], ["O", 0.7994, 0.6694, 0.9646], ["N", 0.4861, 0.5395, 0.6254], ["Al", 0.8017, 0.9622, 0.7398], ["N", 0.8442, 0.5306, 0.6723], ["Si", 0.166, 0.6747, 0.6372], ["O", 0.1935, 0.3541, 0.6241], ["Si", 0.4175, 0.1105, 0.71], ["Si", 0.0372, 0.98, 0.9041], ["Si", 0.9898, 0.1054, 0.7953], ["Si", 0.9707, 0.3884, 0.822], ["Si", 0.1846, 0.1745, 0.9506], ["O", 0.9597, 0.8418, 0.6715], ["N", 0.3781, 0.7102, 0.7805], ["O", 0.5863, 0.3581, 0.7922], ["N", 0.0025, 0.457, 0.7142], ["Si", 0.5187, 0.4687, 0.7939], ["N", 0.4895, 0.8406, 0.6724], ["O", 0.8293, 0.0465, 0.8519], ["N", 0.0234, 0.0362, 0.9644], ["N", 0.1775, 0.1397, 0.9156], ["Si", 0.5079, 0.9428, 0.8882], ["O", 0.4782, 0.9842, 0.9674], ["Al", 0.4829, 0.7069, 0.64], ["N", 0.4721, 0.5785, 0.8614], ["O", 0.0252, 0.3392, 0.9145], ["Si", 0.9057, 0.9478, 0.8483], ["N", 0.8599, 0.0818, 0.7717], ["O", 0.4515, 0.0006, 0.7286], ["O", 0.3308, 0.1466, 0.6214], ["O", 0.7956, 0.9639, 0.6686], ["O", 0.6187, 0.8877, 0.8958], ["O", 0.2012, 0.8283, 0.807], ["O", 0.6618, 0.3622, 0.8484], ["O", 0.1877, 0.3022, 0.8717], ["Si", 0.7429, 0.4206, 0.931], ["N", 0.9327, 0.3276, 0.8594], ["Si", 0.6288, 0.1306, 0.7309], ["Si", 0.2055, 0.6834, 0.7951], ["N", 0.3535, 0.424, 0.8072], ["Si", 0.5505, 0.8211, 0.7908], ["N", 0.3906, 0.1894, 0.8714], ["O", 0.6681, 0.8137, 0.7667], ["O", 0.7014, 0.3681, 0.6226], ["O", 0.7057, 0.2134, 0.7597], ["N", 0.0048, 0.523, 0.6243], ["Si", 0.3478, 0.5484, 0.9494], ["Al", 0.1418, 0.0598, 0.7444], ["Al", 0.2947, 0.5005, 0.8378], ["O", 0.3237, 0.1829, 0.9661], ["O", 0.821, 0.656, 0.7636], ["O", 0.8983, 0.5653, 0.9269], ["N", 0.3812, 0.0583, 0.6728], ["N", 0.3393, 0.6892, 0.9645], ["N", 0.2035, 0.4356, 0.7579], ["N", 0.6621, 0.5797, 0.817], ["Si", 0.0713, 0.3589, 0.8806], ["O", 0.8472, 0.6639, 0.6227], ["N", 0.1555, 0.1547, 0.7773], ["Si", 0.6699, 0.9815, 0.6851], ["Si", 0.3341, 0.6803, 0.6888], ["Si", 0.7406, 0.1315, 0.7856], ["N", 0.8672, 0.1682, 0.9606], ["N", 0.3183, 0.6907, 0.6216], ["O", 0.8836, 0.4912, 0.8134]]}, "structure_after_r2scan": {"lattice_angstrom": [[9.228, 5.328, 0.0], [-9.228, 5.328, 0.0], [0.0, 0.0, 46.643]], "sites_fractional": [["Si", 0.0005, 0.5002, 0.5874], ["Si", 0.1621, 0.8308, 0.5881], ["Si", 0.9956, 0.994, 0.5866], ["Si", 0.1716, 0.3367, 0.5893], ["Si", 0.3266, 0.6669, 0.586], ["Si", 0.3326, 0.1629, 0.5871], ["Si", 0.4959, 0.5053, 0.5898], ["Si", 0.6636, 0.8326, 0.5849], ["Si", 0.4959, 0.9971, 0.5876], ["Si", 0.6694, 0.3361, 0.5876], ["Si", 0.8324, 0.6638, 0.586], ["Si", 0.8345, 0.1624, 0.5876], ["C", 0.162, 0.6665, 0.5728], ["C", 0.3305, 0.9965, 0.574], ["C", 0.1649, 0.165, 0.5754], ["C", 0.3314, 0.5007, 0.5734], ["C", 0.4982, 0.8329, 0.5733], ["C", 0.4994, 0.335, 0.5759], ["C", 0.6661, 0.6658, 0.5746], ["C", 0.8318, 0.9977, 0.5727], ["C", 0.6664, 0.1656, 0.5755], ["C", 0.8334, 0.4993, 0.5731], ["C", 0.9984, 0.831, 0.5733], ["C", 0.0007, 0.3317, 0.5756], ["Si", 0.1655, 0.6666, 0.5331], ["Si", 0.3324, 0.9986, 0.5336], ["Si", 0.1663, 0.1667, 0.5341], ["Si", 0.3327, 0.4996, 0.5336], ["Si", 0.4995, 0.8334, 0.5331], ["Si", 0.4998, 0.3341, 0.5344], ["Si", 0.6661, 0.6659, 0.5336], ["Si", 0.8331, 0.9997, 0.5328], ["Si", 0.6666, 0.1665, 0.5341], ["Si", 0.8337, 0.5001, 0.5332], ["Si", 0.0002, 0.8328, 0.5331], ["Si", 0.0006, 0.3333, 0.5342], ["C", 0.1667, 0.5, 0.5202], ["C", 0.3333, 0.8333, 0.5202], ["C", 0.1667, 1.0, 0.5202], ["C", 0.3333, 0.3333, 0.5202], ["C", 0.5, 0.6667, 0.5202], ["C", 0.5, 0.1667, 0.5202], ["C", 0.6667, 0.5, 0.5202], ["C", 0.8333, 0.8333, 0.5202], ["C", 0.6667, 1.0, 0.5202], ["C", 0.8333, 0.3333, 0.5202], ["C", 0.0, 0.6667, 0.5202], ["C", 0.0, 0.1667, 0.5202], ["Si", 0.1667, 0.5, 0.4796], ["Si", 0.3333, 0.8333, 0.4796], ["Si", 0.1667, 1.0, 0.4796], ["Si", 0.3333, 0.3333, 0.4796], ["Si", 0.5, 0.6667, 0.4796], ["Si", 0.5, 0.1667, 0.4796], ["Si", 0.6667, 0.5, 0.4796], ["Si", 0.8333, 0.8333, 0.4796], ["Si", 0.6667, 1.0, 0.4796], ["Si", 0.8333, 0.3333, 0.4796], ["Si", 0.0, 0.6667, 0.4796], ["Si", 0.0, 0.1667, 0.4796], ["C", 0.1667, 0.6667, 0.466], ["C", 0.3333, 0.0, 0.466], ["C", 0.1667, 0.1667, 0.466], ["C", 0.3333, 0.5, 0.466], ["C", 0.5, 0.8333, 0.466], ["C", 0.5, 0.3333, 0.466], ["C", 0.6667, 0.6667, 0.466], ["C", 0.8333, 0.0, 0.466], ["C", 0.6667, 0.1667, 0.466], ["C", 0.8333, 0.5, 0.466], ["C", 0.0, 0.8333, 0.466], ["C", 0.0, 0.3333, 0.466], ["Si", 0.1667, 0.6667, 0.4256], ["Si", 0.3333, 0.0, 0.4256], ["Si", 0.1667, 0.1667, 0.4256], ["Si", 0.3333, 0.5, 0.4256], ["Si", 0.5, 0.8333, 0.4256], ["Si", 0.5, 0.3333, 0.4256], ["Si", 0.6667, 0.6667, 0.4256], ["Si", 0.8333, 0.0, 0.4256], ["Si", 0.6667, 0.1667, 0.4256], ["Si", 0.8333, 0.5, 0.4256], ["Si", 0.0, 0.8333, 0.4256], ["Si", 0.0, 0.3333, 0.4256], ["C", 1.0, 0.5, 0.4122], ["C", 0.1667, 0.8333, 0.4122], ["C", 0.0, 0.0, 0.4122], ["C", 0.1667, 0.3333, 0.4122], ["C", 0.3333, 0.6667, 0.4122], ["C", 0.3333, 0.1667, 0.4122], ["C", 0.5, 0.5, 0.4122], ["C", 0.6667, 0.8333, 0.4122], ["C", 0.5, 1.0, 0.4122], ["C", 0.6667, 0.3333, 0.4122], ["C", 0.8333, 0.6667, 0.4122], ["C", 0.8333, 0.1667, 0.4122], ["Si", 1.0, 0.5, 0.3716], ["Si", 0.1667, 0.8333, 0.3716], ["Si", 0.0, 0.0, 0.3716], ["Si", 0.1667, 0.3333, 0.3716], ["Si", 0.3333, 0.6667, 0.3716], ["Si", 0.3333, 0.1667, 0.3716], ["Si", 0.5, 0.5, 0.3716], ["Si", 0.6667, 0.8333, 0.3716], ["Si", 0.5, 1.0, 0.3716], ["Si", 0.6667, 0.3333, 0.3716], ["Si", 0.8333, 0.6667, 0.3716], ["Si", 0.8333, 0.1667, 0.3716], ["C", 0.1667, 0.6667, 0.3581], ["C", 0.3333, 0.0, 0.3581], ["C", 0.1667, 0.1667, 0.3581], ["C", 0.3333, 0.5, 0.3581], ["C", 0.5, 0.8333, 0.3581], ["C", 0.5, 0.3333, 0.3581], ["C", 0.6667, 0.6667, 0.3581], ["C", 0.8333, 0.0, 0.3581], ["C", 0.6667, 0.1667, 0.3581], ["C", 0.8333, 0.5, 0.3581], ["C", 0.0, 0.8333, 0.3581], ["C", 0.0, 0.3333, 0.3581], ["H", 0.1667, 0.6667, 0.3351], ["H", 0.3333, 0.0, 0.3351], ["H", 0.1667, 0.1667, 0.3351], ["H", 0.3333, 0.5, 0.3351], ["H", 0.5, 0.8333, 0.3351], ["H", 0.5, 0.3333, 0.3351], ["H", 0.6667, 0.6667, 0.3351], ["H", 0.8333, 0.0, 0.3351], ["H", 0.6667, 0.1667, 0.3351], ["H", 0.8333, 0.5, 0.3351], ["H", 0.0, 0.8333, 0.3351], ["H", 0.0, 0.3333, 0.3351], ["Si", 0.0026, 0.495, 0.9998], ["Si", 0.1632, 0.8281, 0.9973], ["Si", 0.0058, 0.0043, 0.0011], ["Si", 0.1713, 0.3357, 0.0016], ["Si", 0.3355, 0.6729, 0.0014], ["Si", 0.3364, 0.1695, 0.0012], ["Si", 0.4998, 0.5046, 0.0005], ["Si", 0.6715, 0.8372, 0.0007], ["Si", 0.4984, 0.9994, 0.0015], ["Si", 0.6696, 0.3359, 0.9965], ["Si", 0.8281, 0.6653, 0.0], ["Si", 0.8356, 0.1647, 0.9988], ["C", 0.165, 0.6657, 0.0135], ["C", 0.3295, 0.9984, 0.0132], ["C", 0.1707, 0.1699, 0.0148], ["C", 0.3332, 0.5028, 0.0141], ["C", 0.504, 0.8357, 0.0145], ["C", 0.5036, 0.3369, 0.0126], ["C", 0.6662, 0.6678, 0.0147], ["C", 0.8368, 0.0022, 0.0141], ["C", 0.6688, 0.1679, 0.0118], ["C", 0.837, 0.5013, 0.012], ["C", 0.9995, 0.832, 0.0119], ["C", 0.001, 0.3302, 0.0138], ["Si", 0.1657, 0.6666, 0.0538], ["Si", 0.3317, 0.9991, 0.0537], ["Si", 0.1672, 0.1675, 0.0546], ["Si", 0.3331, 0.5004, 0.0544], ["Si", 0.5011, 0.8336, 0.0544], ["Si", 0.5014, 0.3343, 0.0534], ["Si", 0.6664, 0.6668, 0.0544], ["Si", 0.8335, 0.0006, 0.0541], ["Si", 0.6675, 0.1673, 0.0531], ["Si", 0.8341, 0.5003, 0.0531], ["Si", 0.0002, 0.8326, 0.0533], ["Si", 0.9999, 0.3323, 0.0541], ["C", 0.1667, 0.5, 0.0674], ["C", 0.3333, 0.8333, 0.0674], ["C", 0.1667, 1.0, 0.0674], ["C", 0.3333, 0.3333, 0.0674], ["C", 0.5, 0.6667, 0.0674], ["C", 0.5, 0.1667, 0.0674], ["C", 0.6667, 0.5, 0.0674], ["C", 0.8333, 0.8333, 0.0674], ["C", 0.6667, 1.0, 0.0674], ["C", 0.8333, 0.3333, 0.0674], ["C", 0.0, 0.6667, 0.0674], ["C", 0.0, 0.1667, 0.0674], ["Si", 0.1667, 0.5, 0.108], ["Si", 0.3333, 0.8333, 0.108], ["Si", 0.1667, 1.0, 0.108], ["Si", 0.3333, 0.3333, 0.108], ["Si", 0.5, 0.6667, 0.108], ["Si", 0.5, 0.1667, 0.108], ["Si", 0.6667, 0.5, 0.108], ["Si", 0.8333, 0.8333, 0.108], ["Si", 0.6667, 1.0, 0.108], ["Si", 0.8333, 0.3333, 0.108], ["Si", 0.0, 0.6667, 0.108], ["Si", 0.0, 0.1667, 0.108], ["C", 0.1667, 0.6667, 0.1215], ["C", 0.3333, 0.0, 0.1215], ["C", 0.1667, 0.1667, 0.1215], ["C", 0.3333, 0.5, 0.1215], ["C", 0.5, 0.8333, 0.1215], ["C", 0.5, 0.3333, 0.1215], ["C", 0.6667, 0.6667, 0.1215], ["C", 0.8333, 0.0, 0.1215], ["C", 0.6667, 0.1667, 0.1215], ["C", 0.8333, 0.5, 0.1215], ["C", 0.0, 0.8333, 0.1215], ["C", 0.0, 0.3333, 0.1215], ["Si", 0.1667, 0.6667, 0.162], ["Si", 0.3333, 0.0, 0.162], ["Si", 0.1667, 0.1667, 0.162], ["Si", 0.3333, 0.5, 0.162], ["Si", 0.5, 0.8333, 0.162], ["Si", 0.5, 0.3333, 0.162], ["Si", 0.6667, 0.6667, 0.162], ["Si", 0.8333, 0.0, 0.162], ["Si", 0.6667, 0.1667, 0.162], ["Si", 0.8333, 0.5, 0.162], ["Si", 0.0, 0.8333, 0.162], ["Si", 0.0, 0.3333, 0.162], ["C", 1.0, 0.5, 0.1753], ["C", 0.1667, 0.8333, 0.1753], ["C", 0.0, 0.0, 0.1753], ["C", 0.1667, 0.3333, 0.1753], ["C", 0.3333, 0.6667, 0.1753], ["C", 0.3333, 0.1667, 0.1753], ["C", 0.5, 0.5, 0.1753], ["C", 0.6667, 0.8333, 0.1753], ["C", 0.5, 1.0, 0.1753], ["C", 0.6667, 0.3333, 0.1753], ["C", 0.8333, 0.6667, 0.1753], ["C", 0.8333, 0.1667, 0.1753], ["Si", 1.0, 0.5, 0.2159], ["Si", 0.1667, 0.8333, 0.2159], ["Si", 0.0, 0.0, 0.2159], ["Si", 0.1667, 0.3333, 0.2159], ["Si", 0.3333, 0.6667, 0.2159], ["Si", 0.3333, 0.1667, 0.2159], ["Si", 0.5, 0.5, 0.2159], ["Si", 0.6667, 0.8333, 0.2159], ["Si", 0.5, 1.0, 0.2159], ["Si", 0.6667, 0.3333, 0.2159], ["Si", 0.8333, 0.6667, 0.2159], ["Si", 0.8333, 0.1667, 0.2159], ["C", 0.1667, 0.6667, 0.2294], ["C", 0.3333, 0.0, 0.2294], ["C", 0.1667, 0.1667, 0.2294], ["C", 0.3333, 0.5, 0.2294], ["C", 0.5, 0.8333, 0.2294], ["C", 0.5, 0.3333, 0.2294], ["C", 0.6667, 0.6667, 0.2294], ["C", 0.8333, 0.0, 0.2294], ["C", 0.6667, 0.1667, 0.2294], ["C", 0.8333, 0.5, 0.2294], ["C", 0.0, 0.8333, 0.2294], ["C", 0.0, 0.3333, 0.2294], ["H", 0.1667, 0.6667, 0.2524], ["H", 0.3333, 0.0, 0.2524], ["H", 0.1667, 0.1667, 0.2524], ["H", 0.3333, 0.5, 0.2524], ["H", 0.5, 0.8333, 0.2524], ["H", 0.5, 0.3333, 0.2524], ["H", 0.6667, 0.6667, 0.2524], ["H", 0.8333, 0.0, 0.2524], ["H", 0.6667, 0.1667, 0.2524], ["H", 0.8333, 0.5, 0.2524], ["H", 0.0, 0.8333, 0.2524], ["H", 0.0, 0.3333, 0.2524], ["Si", 0.2987, 0.2363, 0.8893], ["Si", 0.121, 0.5006, 0.7392], ["N", 0.0868, 0.6068, 0.7638], ["Si", 0.9839, 0.8185, 0.6386], ["N", 0.3074, 0.6148, 0.723], ["O", 0.6627, 0.8439, 0.6216], ["Al", 0.1156, 0.9105, 0.8005], ["Si", 0.4864, 0.9881, 0.6569], ["N", 0.1509, 0.5179, 0.8183], ["N", 0.4966, 0.5408, 0.9642], ["O", 0.0778, 0.8616, 0.7631], ["N", 0.0457, 0.2517, 0.8094], ["N", 0.1351, 0.813, 0.6261], ["O", 0.6526, 0.0908, 0.6668], ["Si", 0.7089, 0.4219, 0.8178], ["O", 0.012, 0.4617, 0.9649], ["Si", 0.8243, 0.9815, 0.6354], ["Si", 0.0532, 0.7071, 0.9303], ["N", 0.6735, 0.3396, 0.9612], ["O", 0.414, 0.9104, 0.9183], ["O", 0.0362, 0.8242, 0.9121], ["Si", 0.6612, 0.674, 0.9505], ["Si", 0.6809, 0.6544, 0.7505], ["O", 0.5834, 0.2186, 0.713], ["N", 0.1693, 0.8067, 0.9596], ["O", 0.9759, 0.9625, 0.7223], ["N", 0.9679, 0.9343, 0.815], ["O", 0.4115, 0.3764, 0.9092], ["O", 0.6634, 0.3308, 0.9023], ["O", 0.1807, 0.5149, 0.8721], ["O", 0.2796, 0.1043, 0.7216], ["N", 0.8697, 0.9465, 0.9151], ["O", 0.4846, 0.9919, 0.6225], ["N", 0.3341, 0.296, 0.6689], ["Si", 0.855, 0.9954, 0.9494], ["O", 0.0398, 0.9828, 0.8695], ["Si", 0.3481, 0.1669, 0.6554], ["O", 0.1936, 0.6744, 0.6723], ["N", 0.734, 0.7453, 0.7186], ["N", 0.7677, 0.7675, 0.863], ["Si", 0.7262, 0.8124, 0.8957], ["N", 0.7795, 0.1986, 0.8164], ["Si", 0.8411, 0.489, 0.6393], ["O", 0.356, 0.5567, 0.6673], ["Si", 0.9868, 0.6856, 0.754], ["N", 0.9747, 0.6919, 0.7173], ["N", 0.7036, 0.016, 0.7191], ["Si", 0.0108, 0.3233, 0.9491], ["Si", 0.367, 0.5623, 0.7549], ["O", 0.1625, 0.6662, 0.9141], ["O", 0.8425, 0.1307, 0.6221], ["N", 0.645, 0.6509, 0.9143], ["N", 0.96, 0.9535, 0.6232], ["N", 0.7025, 0.8463, 0.9637], ["Si", 0.772, 0.1451, 0.8509], ["O", 0.3681, 0.7869, 0.872], ["O", 0.586, 0.7615, 0.8216], ["Si", 0.1936, 0.3108, 0.7874], ["Si", 0.346, 0.8394, 0.9493], ["Si", 0.2737, 0.6502, 0.8931], ["O", 0.5754, 0.9596, 0.7903], ["N", 0.509, 0.519, 0.7592], ["Si", 0.4765, 0.5401, 0.8973], ["N", 0.1848, 0.3444, 0.9611], ["N", 0.359, 0.5837, 0.9144], ["Si", 0.9022, 0.7975, 0.7061], ["Si", 0.5641, 0.2308, 0.8735], ["N", 0.6091, 0.0907, 0.8711], ["Si", 0.3368, 0.4176, 0.6466], ["Si", 0.9368, 0.5332, 0.7004], ["Si", 0.6226, 0.6552, 0.8412], ["O", 0.7972, 0.6624, 0.9651], ["N", 0.4854, 0.5333, 0.6256], ["Al", 0.7933, 0.9368, 0.7402], ["N", 0.8333, 0.5059, 0.6729], ["Si", 0.1649, 0.6689, 0.6375], ["O", 0.1939, 0.3476, 0.6243], ["Si", 0.4115, 0.0914, 0.7104], ["Si", 0.0341, 0.9694, 0.9039], ["Si", 0.9836, 0.0807, 0.7953], ["Si", 0.9666, 0.3645, 0.8217], ["Si", 0.1815, 0.1675, 0.9505], ["O", 0.9536, 0.8225, 0.6718], ["N", 0.3724, 0.6849, 0.7806], ["O", 0.581, 0.3348, 0.7923], ["N", 0.9946, 0.4322, 0.714], ["Si", 0.5134, 0.4452, 0.7939], ["N", 0.4867, 0.8293, 0.6724], ["O", 0.8224, 0.0231, 0.8522], ["N", 0.0207, 0.031, 0.9646], ["N", 0.1732, 0.1299, 0.9156], ["Si", 0.5043, 0.9272, 0.8881], ["O", 0.471, 0.9739, 0.9676], ["Al", 0.4797, 0.6982, 0.6403], ["N", 0.4682, 0.5601, 0.8615], ["O", 0.0243, 0.3277, 0.9148], ["Si", 0.9009, 0.9266, 0.848], ["N", 0.8516, 0.0554, 0.7721], ["O", 0.4417, 0.9778, 0.7288], ["O", 0.3334, 0.1433, 0.6216], ["O", 0.7948, 0.9537, 0.6689], ["O", 0.6122, 0.8686, 0.8961], ["O", 0.1946, 0.8035, 0.807], ["O", 0.6589, 0.3431, 0.8485], ["O", 0.1906, 0.2935, 0.8718], ["Si", 0.7396, 0.4104, 0.9308], ["N", 0.9287, 0.3057, 0.8596], ["Si", 0.6199, 0.1067, 0.7318], ["Si", 0.1993, 0.6579, 0.7952], ["N", 0.3486, 0.4006, 0.8073], ["Si", 0.5446, 0.7972, 0.7908], ["N", 0.3883, 0.1705, 0.873], ["O", 0.6605, 0.7881, 0.7664], ["O", 0.6999, 0.3624, 0.6223], ["O", 0.6978, 0.1892, 0.7604], ["N", 0.0035, 0.5187, 0.6245], ["Si", 0.346, 0.5402, 0.9495], ["Al", 0.1344, 0.0357, 0.7444], ["Al", 0.2903, 0.4771, 0.8378], ["O", 0.32, 0.1768, 0.9664], ["O", 0.815, 0.6329, 0.7634], ["O", 0.896, 0.5555, 0.927], ["N", 0.3806, 0.048, 0.6728], ["N", 0.3373, 0.6814, 0.9645], ["N", 0.1974, 0.4113, 0.7576], ["N", 0.6567, 0.5563, 0.8172], ["Si", 0.0687, 0.3444, 0.8806], ["O", 0.8458, 0.6579, 0.6231], ["N", 0.1503, 0.1297, 0.7777], ["Si", 0.6675, 0.9678, 0.6856], ["Si", 0.3288, 0.6668, 0.6892], ["Si", 0.7335, 0.106, 0.786], ["N", 0.866, 0.1618, 0.9609], ["N", 0.3172, 0.6859, 0.6217], ["O", 0.8785, 0.466, 0.8132]]}, "definitions": "The barrier for holes is the channel's valence edge less the insulator's, and that for electrons is the insulator's conduction edge less the channel's. By our own rule, the glass's valence edge passes over one filled level for every 20 anions, which in oxides usually puts it 0.2 to 0.7 eV under the highest, and with nitrogen can put it further. Its conduction edge passes over up to as many empty levels that are spread over fewer than ten atoms.", "run_times": ["r²SCAN and HSE06 on the channel's crystal (8 atoms): 8 s on 16 vCPUs (Intel Xeon).", "melt, quench and vibrations of the glass with PET-MAD, 6 runs (128 atoms): 2,176 to 3,354 s each on 4 vCPUs (AMD EPYC).", "r²SCAN relaxation of the glass in the DFT code, 6 runs (128 atoms): 141 to 323 s each on 16 vCPUs (Intel Xeon).", "levels of the glass in the DFT code, once with HSE06 and twice with dielectric-dependent PBE0, 6 runs (128 atoms): 265 to 355 s each on 16 vCPUs (Intel Xeon).", "melt and quench of the insulator on the channel with PET-MAD, 10 runs (303 atoms): 710 to 3,395 s each on 16 vCPUs (AMD EPYC, Intel Xeon).", "r²SCAN relaxation of the stack in the DFT code, 10 runs (399 atoms): 198 to 511 s each on 16 vCPUs (Intel Xeon)."]}